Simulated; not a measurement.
{"formula": "TlGaUCl6", "space_group": "P-31c", "property": "Bader charges", "method": {"name": "r²SCAN+U (U = 1 eV on uranium), with Bader's analysis of the density", "program": "our DFT code", "known_error": "In our tests on over 100 crystals, our DFT code's and VASP's mean charges of an element differed by 0.01 e in the median, and by about 0.3 e at most, in perchlorates, where our DFT code's match a calculation with all the electrons."}, "notes": ["A Bader charge is not an oxidation state: in a salt it's usually smaller, and in an alloy it also counts how the atoms share the space.", "Our own script averages the atoms' charges, and gives any maximum of the density on a bond between two like atoms of a non-metal or metalloid to those atoms.", "The values leave out spin–orbit coupling.", "The remaining notes are on the crystal's structure and ground state.", "The ground state's moments on uranium are the spins alone, without the orbital moments that spin–orbit coupling brings. The real moments on uranium, and their order, may be quite different, or they may vanish.", "In our tests on UO₂, CeO₂ and CeF₃, the gap in r²SCAN+U was about 1 to 3 eV too narrow (against the measured gaps in Chen and Kaltsoyannis, J. Phys. Chem. C 126, 11426, 2022; Lukens et al., Chemical Science, 2023; and Itoh et al., Journal of Luminescence, 2009).", "With spin–orbit coupling a gap in r²SCAN+U is usually too narrow, so it needn't be nearer the real one than the gap without.", "r²SCAN+U can choose the wrong magnetic order, or give one to a crystal that really has none."], "caution": "The crystal's structure or ground state is in some doubt; see the notes after the results.", "values": {"mean_charges_e": {"Tl": 0.81, "Ga": 0.78, "U": 2.43, "Cl": -0.67}, "mean_basin_volumes_Å3": {"Tl": 34.4, "Ga": 24.4, "U": 19.2, "Cl": 35.7}}, "structure": {"cell": {"a": 7.46, "c": 12.837}, "sites": [["Tl", "2b", 0, 0, 0], ["Ga", "2c", "1/3", "2/3", 0.25], ["U", "2d", "2/3", "1/3", 0.25], ["Cl", "12i", 0.0356, 0.384, 0.6324]], "relaxed_in": "r²SCAN+U (U = 1 eV on uranium)", "starting_structure": "a calculated one from the Alexandria database"}, "ground_state": {"method": "r²SCAN+U", "program": "our DFT code", "energy_above_hull_meV_per_atom": 122, "magnetic_order": "ferromagnetic", "kind_of_order_is_decided_in_this_method": false}, "notes_on_the_results": {"notes": ["The basins leave out 6% of the cell, where the density is under 0.001 electrons per bohr³.", "The remaining notes are on the crystal's structure and ground state.", "The magnetic order is undecided, since the lowest states are too close to rank with confidence. The spins lie 7.5 Å or more apart and hardly couple, so they would be paramagnetic at all but the lowest temperatures.", "The gap depends on the order: in r²SCAN+U and on the same k-points, another state, with opposed spins and no net moment, has a gap that is 0.13 eV wider."]}, "run_times": {"this_property": ["Our DFT code, r²SCAN+U single point with Bader charges (18 atoms, 75 k-points, spin-polarised): 52 s on 16 vCPUs (Intel Xeon)."]}}